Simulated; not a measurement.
{"formula": "ZrRhPtCu", "space_group": "Pmmm", "property": "orbital make-up of the electronic states", "method": {"name": "r²SCAN, with Löwdin's projections of the states", "program": "our DFT code", "known_error": "In our tests on 61 crystals, our DFT code and VASP agreed within 0.05 eV on a centre and 1 point on a share nine times in ten, but another choice of orbitals often changes a share by 10 to 60% of itself, and typically moves a centre by 0.1 eV, or by 0.3 for an early metal's d and 0.7 for a metal's p."}, "notes": ["Our DFT code projects the states on free atoms' orbitals, made orthogonal by Löwdin's method, and our own script averages over energy, so counts and shares are approximate.", "A shell's centre is the mean energy of the middle 80% of its filled states, over all its element's atoms, and its marks are the means around their 10% and 90% points. Its count includes its share of the bonds, so a formally empty shell has one too.", "Energies are from the Fermi level, and states are counted down to −12 eV, or −17 for Zr 4d. A shell may have gaps between its marks, so its centre is a mean and needn't be a level. Weight in a distant band can pull a mark far out, and the centre too.", "Densities of states are of both spins, and are converged to about 5%, except beside narrow peaks and in dips. Those at the Fermi level are averaged over about 0.1 eV, so beside a steep edge they take in its tail.", "The rest of the states lies in shells that aren't named, such as most elements' outer s, or in no orbital, as between the atoms. Most metals' empty p shells aren't projected on, so their neighbours' counts and shares take in part of that weight.", "These states are calculated without spin–orbit coupling, which would split Pt 5d."], "values": {"filled_shells": {"Zr 4d": {"electrons_per_atom": 3.0, "centre_eV": -3.97, "lower_mark_eV": -6.2, "upper_mark_eV": -1.4}, "Rh 4d": {"electrons_per_atom": 8.4, "centre_eV": -3.17, "lower_mark_eV": -5.4, "upper_mark_eV": -1.5}, "Pt 5d": {"electrons_per_atom": 9.0, "centre_eV": -4.31, "lower_mark_eV": -5.8, "upper_mark_eV": -2.1}, "Cu 3d": {"electrons_per_atom": 9.7, "centre_eV": -3.47, "lower_mark_eV": -5.0, "upper_mark_eV": -2.2}}, "states_at_the_fermi_level_per_eV_per_atom": 0.18, "mean_states_per_eV_per_atom_in_ranges_from_the_fermi_level": {"−1.5 to 0 eV": 0.37, "−0.3 to 0 eV": 0.12, "0 to 0.3 eV": 0.29, "0 to 1.5 eV": 0.85}, "shares_at_the_fermi_level_percent": {"Zr 4d": 40, "Cu 3d": 12, "Rh 4d": 9, "Pt 5d": 8, "the rest": 30}, "states_at_the_fermi_level_per_eV_per_atom_of_its_element": {"Zr 4d": 0.29, "Rh 4d": 0.067, "Pt 5d": 0.058, "Cu 3d": 0.084}}, "structure": {"cell": {"a": 3.694, "b": 3.959, "c": 4.146}, "sites": [["Zr", "1a", 0, 0, 0], ["Rh", "1f", 0.5, 0.5, 0], ["Pt", "1d", 0.5, 0, 0.5], ["Cu", "1g", 0, 0.5, 0.5]], "relaxed_in": "r²SCAN", "starting_structure": "a calculated one from the Alexandria database"}, "ground_state": {"method": "r²SCAN", "program": "our DFT code", "energy_above_hull_meV_per_atom": 0, "magnetic_order": "none"}, "notes_on_the_results": {"notes": ["Within 1.5 eV of the Fermi level the density of states, per eV and atom and averaged over about 0.1 eV, is highest (1.45) at the lower end of that range. Within 1.5 eV of the Fermi level it is lowest (0.089) at −0.30 eV."]}, "run_times": {"this_property": ["Our DFT code, r²SCAN single point with density of states (4 atoms, 810 k-points, 4,896-point k-mesh for the density of states): 37 s on 4 vCPUs (AMD EPYC)."]}}